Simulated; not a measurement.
{"formula": "MgZnTe2", "space_group": "P3m1", "property": "lattice thermal conductivity", "of": {"temperature_K": 300}, "method": {"name": "the phonons' Boltzmann equation with three-phonon, four-phonon and isotope scattering, and wave-like tunnelling between branches, on forces from r²SCAN+rVV10", "program": "The DFT code, phono3py 4.13 and FourPhonon 1.3, with our own scripts for the force constants", "known_error": "In our test of r²SCAN near 300 K on 44 crystals that are bonded in three dimensions, it lay typically 13% above single crystals' measured values and 50% above polycrystals', and one in ten was off by a factor of 2."}, "notes": ["Mg and Zn are ordered here on sites with like surroundings, over which a real sample may mix them at random. The conductivity is the ordered model's. Scattering by disorder is left out, so the disordered alloy's may be several times lower, above all where it mixes unlike masses.", "The conductivity is a mean over directions, for the perfect lattice as it is at 0 K, whether or not that survives to this temperature.", "The force constants were fitted to the forces in 150 randomly displaced supercells, with Born charges found by perturbation theory with r²SCAN.", "The strongest bonds set the cubic forces' share, which says little of a loosely held atom.", "The carriers' medians are weighted by the heat that each mode carries, and that of the free path needn't be the product of the other two. These medians follow whichever modes still carry the heat, so more scattering can raise them.", "Branches are counted from the lowest at each wavevector.", "The phonons' mesh has 3,971 wavevectors, and a listed mode's share of the heat is that of all its equivalent wavevectors together. The modes nearest Γ also stand for the longer waves that the mesh misses, so their shares, and those of the lowest frequencies, depend on the mesh. The four-phonon rates are sampled at random, so the lifetime and share of a mode that is scattered mostly that way can be far off.", "The grains' walls are taken to scatter every phonon. The values by axis within one grain include tunnelling.", "An element's sites are numbered in the order in which the structure lists them.", "Wavevectors q are in the reciprocal axes of the conventional cell.", "The values leave out spin–orbit coupling.", "The remaining notes are on the crystal's structure and ground state.", "The gap in r²SCAN+rVV10 is typically 20 to 30% too narrow, by our tests.", "With spin–orbit coupling a gap in r²SCAN+rVV10 is usually too narrow, so it needn't be nearer the real one than the gap without."], "caution": "The crystal's structure or ground state is in some doubt; see the notes after the results.", "values": {"conductivity_W_per_m_K": 9.1, "conductivity_by_axis_W_per_m_K": {"a": 9.2, "b": 9.2, "c": 8.7}, "isotopically_pure_conductivity_W_per_m_K": 9.4, "conductivity_in_100_nm_grains_W_per_m_K": 4.6, "conductivity_by_axis_within_one_100_nm_grain_W_per_m_K": {"a": 5.0, "b": 5.0, "c": 3.8}, "frequency_below_which_heat_is_carried_in_100_nm_grains_cm-1": {"50%": 50, "90%": 86}, "percent_of_heat_by_the_lowest_three_branches_in_100_nm_grains": 63, "lattice_thermal_diffusivity_mm2_per_s": 7.1, "isochoric_heat_capacity_MJ_per_m3_K": 1.28, "heat_carriers": {"median_free_path_nm": 87, "median_speed_km_per_s": 1.8, "median_lifetime_ps": 50, "percent_of_heat_capacity_that_carries_half_the_heat": 2.0}, "frequency_below_which_heat_is_carried_cm-1": {"50%": 36, "90%": 72}, "percent_of_heat_by_frequency_cm-1": {"0 to 10": 4, "10 to 20": 17, "20 to 30": 17, "30 to 40": 18, "40 to 50": 13, "50 to 60": 12, "60 to 70": 8, "70 to 80": 4, "80 to 90": 2, "over 90": 5}, "percent_of_heat_by_branch": {"1": 24, "2": 31, "3": 21, "4": 10, "5": 13, "6": 1, "7 to 12": 1}, "modes_that_carry_the_most_heat": [{"branch": 3, "at": "q = (1/19, 0, 0)", "equivalent_wavevectors": 6, "frequency_cm-1": 17, "speed_km_per_s": 3.7, "lifetime_ps": 210, "percent_of_heat": 3.1}, {"branch": 3, "at": "q = (1/19, 0, 1/11)", "equivalent_wavevectors": 6, "frequency_cm-1": 23, "speed_km_per_s": 3.6, "lifetime_ps": 180, "percent_of_heat": 2.2}, {"branch": 2, "at": "q = (1/19, 0, 1/11)", "equivalent_wavevectors": 6, "frequency_cm-1": 13, "speed_km_per_s": 2.3, "lifetime_ps": 390, "percent_of_heat": 1.8}, {"branch": 3, "at": "q = (0, 0, 1/11)", "equivalent_wavevectors": 2, "frequency_cm-1": 18, "speed_km_per_s": 4.2, "lifetime_ps": 280, "percent_of_heat": 1.7}, {"branch": 1, "at": "q = (1/19, 0, 0)", "equivalent_wavevectors": 6, "frequency_cm-1": 8, "speed_km_per_s": 1.8, "lifetime_ps": 480, "percent_of_heat": 1.6}, {"branch": 3, "at": "q = (0, 1/19, 1/11)", "equivalent_wavevectors": 6, "frequency_cm-1": 23, "speed_km_per_s": 3.6, "lifetime_ps": 140, "percent_of_heat": 1.5}, {"branch": 3, "at": "q = (1/19, 1/19, 1/11)", "equivalent_wavevectors": 12, "frequency_cm-1": 33, "speed_km_per_s": 3.4, "lifetime_ps": 75, "percent_of_heat": 1.2}, {"branch": 2, "at": "q = (1/19, 1/19, 1/11)", "equivalent_wavevectors": 12, "frequency_cm-1": 17, "speed_km_per_s": 1.9, "lifetime_ps": 210, "percent_of_heat": 1.1}], "heat_capacity_weighted_anharmonic_linewidth_percent_of_frequency": 0.99, "cubic_forces_at_classical_thermal_displacements_percent_of_harmonic": 22, "four_phonon_percent_of_heat_carrying_phonons_scattering": 21, "tunnelling_percent_of_conductivity": 0}, "structure": {"cell": {"a": 4.411, "c": 7.3}, "sites": [["Mg", "1a", 0, 0, 0], ["Zn", "1b", "1/3", "2/3", 0.4986], ["Te", "1a", 0, 0, 0.3829], ["Te", "1b", "1/3", "2/3", 0.8605]], "relaxed_in": "r²SCAN+rVV10", "starting_structure": "a calculated one from the Alexandria database"}, "ground_state": {"method": "r²SCAN+rVV10", "program": "dft", "energy_above_hull_meV_per_atom": 27, "magnetic_order": "none"}, "notes_on_the_results": {"notes": ["The conductivity would be 31% higher without four-phonon scattering, and 2% lower in the relaxation-time approximation.", "Our own correction for the longest sound waves, which phono3py's mesh samples poorly, gives 8% of the conductivity.", "By the fitted force constants, the lowest optical mode at Γ is 39 cm⁻¹, moving the atoms mostly perpendicular to c, with 74% of its kinetic energy on Te (47% on Te2 and 27% on Te1) and 17% on Zn; and the lowest mode of the waves that double the cell, at A, is 27 cm⁻¹, moving the atoms mostly perpendicular to c, with 69% of its kinetic energy on Te (50% on Te1 and 18% on Te2) and 28% on Zn. Under 40 cm⁻¹ the fit can be off by tens of cm⁻¹, and can hide a weak instability. A mode can be low because its atoms are heavy, so these shares needn't show which atom is held most loosely.", "A separate calculation of its harmonic spectrum, by frozen waves, found no imaginary mode at its own wavevectors.", "The remaining notes are on the crystal's structure and ground state.", "Another structure of this formula, one from Alexandria in space group I-42d, lies 11 meV per atom below the crystal."]}, "run_times": {"this_property": ["Drawing of randomly displaced supercells: 2 s on 4 vCPUs (AMD EPYC).", "r²SCAN+rVV10 single point, 82 runs: from 7 s (24 atoms, 12 k-points) to 18 s (32 atoms, 18 k-points) on 16 vCPUs (AMD EPYC), summing to 14 min.", "r²SCAN+rVV10 single point, 72 runs: from 9 s (16 atoms, 2×2×2 k-mesh) to 23 s (20 atoms, 12 k-points) on 4 vCPUs (AMD EPYC), summing to 19 min.", "r²SCAN DFPT permittivity and Born charges with their ground state (4 atoms, 144 k-points, 405-point k-mesh for the density and further k-points of its own for the field's response): 51 s on 4 vCPUs (AMD EPYC).", "phono3py and FourPhonon, phonon Boltzmann transport with three-phonon scattering and randomly sampled four-phonon processes, after a fit of force constants to given forces (4 atoms, 3,971 three-phonon q-points): 4.3 min on 16 vCPUs (AMD EPYC).", "Together these used 6.2 vCPU-hours."]}}